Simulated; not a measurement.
{"formula": "Y2Si2O7", "space_group": "C2/m", "property": "band gap's change with temperature", "method": {"name": "the non-adiabatic theory of Allen, Heine and Cardona, with r²SCAN's electrons and harmonic phonons from displaced atoms in a supercell", "program": "VASP 6.6.1, with our DFT code for the Born charges and the electronic permittivity; UPET 0.3.1 for the learned potentials; phonopy 4.13.0 to test the phonons; and our own scripts for the force constants, the longest polar waves and Fröhlich's estimate", "known_error": "In our tests on tetrahedral group IV, III–V and II–VI semiconductors, 12 slopes near 300 K were typically 12% off measurement, mostly too gentle, and 15 zero-point shifts 40% off (most against the values in Miglio et al., arXiv:2011.12765), mostly too large in size, but other crystals may err far more: in LiH the method missed nearly all of the gap's measured fall from 0 to 300 K."}, "notes": ["Each shift, and each change of the cell, is from the static crystal, whose atoms are at rest. A band edge's shift is positive upward in energy. The edges' wave vectors are the ground state's, and a real or warm crystal may order its valleys otherwise. Excitons, spin–orbit coupling and the phonons' anharmonicity are left out.", "The phonons were calculated in one supercell, of 88 atoms and with one wave vector for its electrons, and interpolated to a mesh of 14×14×16, with a correction for longer polar waves.", "A broadening of the levels by 20 meV leaves the polar phonons' part of the slope unsure by about 20%, and usually too steep.", "Fröhlich's binding, αħω, is what the field of the polar phonons alone would give a carrier at its band edge, and is only for comparison. Its mass is the square of the mean of √m over directions and over the edge's bands, a polar phonon's energy from the edge.", "The remaining notes are on the crystal's structure and ground state.", "The gap in r²SCAN is typically 20 to 30% too narrow, by our tests."], "caution": "Some of these results are doubtful; see the notes after them.", "structure": {"cell": {"a": 6.884, "b": 8.992, "c": 4.733, "beta": 101.81}, "sites": [["Y", "4g", 0, 0.3066, 0], ["Si", "4i", 0.2178, 0, 0.4127], ["O", "2c", 0, 0, 0.5], ["O", "4i", 0.3798, 0, 0.7143], ["O", "8j", 0.2357, 0.1489, 0.2224]], "relaxed_in": "r²SCAN", "starting_structure": "a measured one from the Crystallography Open Database"}, "values": {"slope_at_300_K_meV_per_K": null, "zero_point_shift_meV": null, "shift_at_300_K_meV": null, "change_from_0_to_300_K_meV": null, "band_gap_at_300_K_in_r²SCAN_eV": null, "by_vibrations_at_a_fixed_lattice": {"slope_at_300_K_meV_per_K": -0.98, "zero_point_shift_meV": -637, "shift_at_300_K_meV": -792}, "valence_edge_at_a_fixed_lattice": {"at": "Γ", "slope_at_300_K_meV_per_K": 0.66, "zero_point_shift_meV": 425, "shift_at_300_K_meV": 530}, "conduction_edge_at_a_fixed_lattice": {"at": "Γ", "slope_at_300_K_meV_per_K": -0.32, "zero_point_shift_meV": -212, "shift_at_300_K_meV": -262}, "frohlich_coupling": {"hole": 5.5, "electron": 2.2}, "frohlich_binding_meV": {"hole": 400, "electron": 163}, "frohlich_mass_m_e": {"hole": 3.4, "electron": 0.56}, "mean_electronic_permittivity": 3.1, "mean_static_permittivity": 8.6, "mean_polar_phonon_meV": 73, "mean_phonon_meV": 56, "rms_displacement_along_one_axis_pm": {"O": {"0 K": 5.9, "300 K": 9.6}, "Si": {"0 K": 4.0, "300 K": 6.7}, "Y": {"0 K": 3.6, "300 K": 7.1}}}, "ground_state": {"method": "r²SCAN", "program": "our DFT code", "energy_above_hull_meV_per_atom": 0, "band_gap_eV": 5.45, "magnetic_order": "none"}, "notes_on_the_results": {"notes": ["The crystal distorts, or has imaginary modes at rest or under a slight strain, in the learned potential PET-OMAD, which relaxes the structure in place of DFT.", "The thermal expansion is left out, since in the learned potential PET-MAD, which relaxes the structure in place of DFT, the crystal's phonons, averaged over its pulls and pushes, have an imaginary mode of 38i cm⁻¹.", "It may be unstable, or turn so under a slight strain, but a potential can also invent such a mode.", "Without the expansion there are no totals, and the values at a fixed lattice aren't those of a real crystal.", "Halving that mesh moves the shifts at 0 and 300 K by 16 and 10 meV, and the slope by 0.03 meV/K.", "Another valley lies close to the valence edge, and may shift differently.", "In VASP's runs for the vibrations, the gap between the wave vectors of the ground state's edges is 5.45 eV before any shift."]}, "run_times": {"this_property": ["Our DFT code, r²SCAN single point (11 atoms, 75 k-points): 6 s on 4 vCPUs (Intel Xeon).", "Our DFT code, r²SCAN DFPT permittivity and Born charges with their ground state (11 atoms, 75 k-points): 53 s on 16 vCPUs (Intel Xeon).", "The learned potential PET-OMAD, relaxation, and quasi-harmonic phonons in supercells (11-atom unit cell): 1.8 min on 4 vCPUs (Intel Xeon).", "The learned potential PET-MAD, relaxation, and quasi-harmonic phonons in supercells (11-atom unit cell): 2.6 min on 4 vCPUs (Intel Xeon).", "Our DFT code, r²SCAN single point with band energies, 3 runs (11 atoms, 75 k-points): from 10 s (bands at 22 k-points) to 11 s (bands at 15 k-points) on 4 vCPUs (AMD EPYC), summing to 31 s."]}}